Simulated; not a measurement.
{"formula": "Hf4SiN2", "space_group": "Cmcm", "property": "Bader charges", "method": {"name": "r²SCAN, with Bader's analysis of the density", "program": "our DFT code", "known_error": "In our tests on over 100 crystals, our DFT code's and VASP's mean charges of an element differed by 0.01 e in the median, and by about 0.3 e at most, in perchlorates, where our DFT code's match a calculation with all the electrons."}, "notes": ["Sites are numbered by element in the order of the structure's list, and are given only where an element's atoms differ by 0.05 e or more.", "A Bader charge is not an oxidation state: in a salt it's usually smaller, and in an alloy it also counts how the atoms share the space.", "Our own script averages the atoms' charges, and gives any maximum of the density on a bond between two like atoms of a non-metal or metalloid to those atoms.", "Electrons between the atoms, as in an electride, count as an atom's unless the density has a maximum there.", "The values leave out spin–orbit coupling."], "values": {"mean_charges_e": {"Hf": 1.49, "Si": -1.97, "N": -1.98}, "charges_of_unlike_sites_e": {"Hf1": 1.71, "Hf2": 1.22, "Hf3": 1.51}, "mean_basin_volumes_Å3": {"Hf": 13.9, "Si": 22.5, "N": 12.3}}, "structure": {"cell": {"a": 3.369, "b": 10.813, "c": 11.276}, "sites": [["Hf", "4a", 0, 0, 0], ["Hf", "4c", 0, 0.423, 0.25], ["Hf", "8f", 0, 0.27, 0.6099], ["Si", "4c", 0, 0.105, 0.25], ["N", "8f", 0, 0.3649, 0.0622]], "relaxed_in": "r²SCAN", "starting_structure": "a calculated one from the Alexandria database"}, "ground_state": {"method": "r²SCAN", "program": "our DFT code", "energy_above_hull_meV_per_atom": 85, "magnetic_order": "none"}, "run_times": {"this_property": ["Our DFT code, r²SCAN single point with Bader charges (14 atoms, 450 k-points): 21 s on 16 vCPUs (AMD EPYC)."]}}